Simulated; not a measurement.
{"formula": "Rb3USb3Se8", "space_group": "R-3m", "property": "electric field gradients and quadrupole couplings", "method": {"name": "r²SCAN+rVV10", "program": "dft", "known_error": "In our tests on 74 crystals, none a known magnet or with a U, 83 quadrupole couplings lay typically 10% from the measured ones, but small ones can be far off, and in four salts with nearly degenerate d orbitals Fe's Mössbauer splittings were mostly 1.6 to 3 times too large."}, "notes": ["The gradients are for atoms at rest. Vzz is the tensor's principal value of largest size. A coupling is the size of eQVzz/h, for the isotope's tabulated quadrupole moment Q (Stone, IAEA, INDC(NDS)-0833, 2021). A site's number counts its element's sites in the structure's order.", "Spin–orbit coupling is left out, which can move the gradients at and beside U and Sb. In our tests it moved some heavy elements' by next to nothing, and Bi's in Bi₂Se₃ by over half.", "The remaining notes are on the crystal's structure and ground state.", "A partly filled 5f shell has several states in r²SCAN, and a calculation can end in one that is up to 0.1 eV per atom above the lowest, with another gap and another ranking of the magnetic orders.", "The ground state's moments on uranium are the spins alone, without the orbital moments that spin–orbit coupling brings. The real moments on uranium, and their order, may be quite different, or they may vanish.", "r²SCAN puts the filled 5f levels of uranium too high and the empty ones too low, so the real gap may be much wider than r²SCAN's.", "With spin–orbit coupling a gap in r²SCAN+rVV10 is usually too narrow, so it needn't be nearer the real one than the gap without.", "r²SCAN+rVV10 can choose the wrong magnetic order, or give one to a crystal that really has none."], "caution": "Some of these results are doubtful; see the notes after them.", "structure": {"cell": {"a": 8.349, "c": 24.1}, "sites": [["Rb", "9d", 0.5, 0, 0.5], ["U", "3a", 0, 0, 0], ["Sb", "9e", 0.5, 0, 0], ["Se", "6c", 0, 0, 0.2667], ["Se", "18h", 0.1649, 0.8351, 0.0648]], "relaxed_in": "r²SCAN+rVV10", "starting_structure": "a calculated one from the Alexandria database"}, "values": {"sites": {"Rb": {"Vzz_1e21_V_per_m2": -4.93, "asymmetry": 0.46, "isotope": "87Rb", "quadrupole_coupling_size_MHz": 15.9, "highest_NQR_line_MHz": 8.24}, "U": {"Vzz_1e21_V_per_m2": null}, "Sb": {"Vzz_1e21_V_per_m2": 3.72, "asymmetry": 0.83, "isotope": "121Sb", "quadrupole_coupling_size_MHz": 48.8, "highest_NQR_line_MHz": 13.3}, "Se1": {"Vzz_1e21_V_per_m2": -2.65, "asymmetry": 0.16}, "Se2": {"Vzz_1e21_V_per_m2": -16.9, "asymmetry": 0.14}}}, "ground_state": {"method": "r²SCAN+rVV10", "program": "dft", "energy_above_hull_meV_per_atom": 27, "magnetic_order": "antiferromagnetic"}, "notes_on_the_results": {"notes": ["In 10²¹ V/m², Vzz comes out as +9.38 (asymmetry 0.52) at U. That isn't given as a value, since the f shell may be partly filled, and this calculation can't be relied on for which of its orbitals are filled.", "By Löwdin's projections, Sb's p orbital along the axis of Vzz holds 0.75 electrons, and the two across it 0.79 each on average. These counts move charge from anions to cations, so they compare only between sites with like neighbours, and to about 0.03 electron. In our tests an imbalance of under 0.2 electron followed the gradient poorly.", "The gradients are those of the magnetic state, whose order, uneven filling of the orbitals or slight distortion can give a site a gradient or an asymmetry that the structure's symmetry forbids. Where it makes a site's atoms differ, the largest is given. Vzz runs from +3.42 to +3.72 at Sb and from −16.9 to −16.4 at Se2. An NQR line leaves out the hyperfine field of that order, which would split it.", "Where the asymmetry is near 1, Vzz's sign and axis say little.", "The remaining notes are on the crystal's structure and ground state.", "In its magnetic order, a distortion shifts atoms by up to 0.02 Å, which is averaged out in the structure that is given.", "The ground state's band edges weren't searched for again with spin–orbit coupling, so its gap with that may be too wide."]}, "run_times": {"this_property": ["r²SCAN+rVV10 single point with electric field gradients (30 atoms, 48 k-points, spin-polarised): 45 min on 16 vCPUs (Intel Xeon).", "r²SCAN+rVV10 single point (30 atoms, 48 k-points, spin-polarised): 51 min on 16 vCPUs (Intel Xeon).", "Together these used 26 vCPU-hours."]}}